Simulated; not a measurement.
{"material": "amorphous SiO₂/largely crystalline HfO₂ with an oxide layer of 75% Eu and 25% La", "family": "dipole layers between amorphous silica and largely crystalline hafnia", "design": {"dopant": "Eu", "codopant": "La", "share": 25}, "added_cations_1e14_per_cm2": {"Eu": 5.44, "La": 1.81}, "method": "Learned potentials made this structure. NEP89 quenched the two films, and PET-MAD relaxed them, and then, with every mass set to 25 u, melted the middle of the stack at 5000 K, held it at 3200 K for 4.5 ps, cooled it to 1400 K in 9 ps and then to 100 K, and relaxed it. r²SCAN in VASP at 420 eV (PAW, Γ point, dipole correction) then relaxed it for up to 12 steps, towards 0.12 eV/Å. Atoms tagged 0 stayed where the potentials put them, and those tagged 2 moved as one body. A threshold shift is the vacuum step of a blank, which is the same stack with a layer of HfO₂, less this stack's. The learned potential is poor for open 4f shells, so it melted Y in place of Eu, and only the DFT relaxation tells the two apart. There Eu is trivalent, with its 4f electrons held in the core, so their levels are left out of the gap. Our DFT code has no PAW file of Eu, Gd or Yb with 4f in the core, so VASP calculated these cells. The undoped ones are our DFT code's.", "check_against_measurements": "This method missed its check: for six elements, differences between mean shifts were 0.32 V off, where 0.25 was allowed and predicting no change gives 0.44. That supports a large change's direction, and not its size. The other quantities are unchecked. No measured shift was compared for Eu.", "limits": "There is no silicon channel, gate metal or fixed charge, and the layer was put at the interface by hand. The potentials have no explicit long-range electrostatics. PET-MAD's energies favour large dipoles more than r²SCAN's do, so it probably exaggerates differences between layers. The slab's free faces can set its gap. The melt's height is fixed by an assumed volume for each oxide, which the added thickness mostly repeats.", "note": "This is one small glass. Its step scatters from glass to glass by 0.6 to 1.2 V, depending on the layer, so only the mean of many is a prediction. A state's shares are of its weight inside VASP's PAW spheres, and another division would give other shares.", "zero_of_the_shifts": "The blank only adds HfO₂ to HfO₂, which should shift nothing, yet its vacuum step lies 0.26 ± 0.05 V from that of the stack with no layer, for an unknown cause. So the zero of these shifts is unsure by about that much, and those from the blank were mostly more negative than the measured ones.", "threshold_shift_of_all_cells_V": {"mean": -0.453, "standard_error": 0.068, "cells": 128, "mean_from_the_stack_with_no_layer": -0.188}, "r2SCAN": {"vacuum_step_hafnia_less_silica_eV": -1.099, "slab_gap_eV": 4.095, "highest_filled_state_shares": {"Si": 0.0, "O": 0.92, "Hf": 0.03, "Eu": 0.05, "La": 0.0}, "lowest_empty_state_shares": {"Si": 0.0, "O": 0.12, "Hf": 0.1, "Eu": 0.57, "La": 0.2}, "threshold_shift_V": -0.68, "largest_force_left_eV_per_angstrom": 0.056, "dopants": {"Eu": {"effective_coordination_number": 5.7, "oxygen_bond_angstrom": 2.319, "share_of_its_oxygens_on_Si": 0.36, "share_of_its_oxygens_on_Hf": 0.75}, "La": {"effective_coordination_number": 6.23, "oxygen_bond_angstrom": 2.475, "share_of_its_oxygens_on_Si": 0.17, "share_of_its_oxygens_on_Hf": 0.83}}, "Si_O_Si_bridges": 43, "oxygens_on_one_Si": 10, "O_O_bonds": 0}, "structure_from_the_learned_potentials": {"cell_angstrom": [10.5, 10.5, 29.0], "elements": "Si O O Si O O O O O O O O O O Si O O O O Si O Si O Si O O O Si O O Si O Si Si O O O O O Si O O Si Si Si Si Si O O O O O O Si Si O O O Si Si Si Si O O O O O O Si Si O O O O O Hf O O Hf Hf O O O Hf Hf O Hf O Hf O O Hf O O O O O O O O O O Hf Hf O Hf O Hf Hf Hf O O Hf O O O O O O O O Hf O O O O O O Hf O O Hf O Hf Hf O Hf O Hf Hf Hf O O O Eu O O O Eu O O Eu O O Eu O O O O La Eu O Eu La", "tags": "01100000110010110111111101010010011001101110101111100110110000110000011012222112121222122211122222122121112111112111221112112121122211112221212211111111111111111111", "positions_angstrom": [[5.218, 5.362, 7.908], [1.306, 6.09, 11.48], [8.384, 3.873, 9.229], [4.324, 3.213, 6.019], [1.137, 1.319, 5.835], [6.629, 0.207, 6.037], [0.399, 10.289, 7.989], [4.559, 6.758, 7.349], [0.534, 4.3, 9.44], [3.802, 2.377, 12.056], [2.836, 3.386, 5.377], [2.194, 7.564, 6.565], [0.873, 8.154, 9.834], [7.838, 1.337, 8.155], [1.008, 2.791, 9.129], [9.538, 6.228, 9.978], [4.456, 1.588, 6.148], [9.114, 9.348, 9.801], [6.109, 6.705, 11.539], [9.767, 0.213, 13.839], [5.222, 5.36, 9.516], [4.427, 9.806, 9.328], [3.685, 0.219, 10.427], [7.238, 2.865, 12.073], [0.028, 6.51, 5.416], [9.495, 10.452, 12.244], [10.154, 7.907, 7.57], [0.19, 7.027, 10.826], [5.563, 3.87, 5.143], [4.366, 4.037, 7.442], [2.829, 1.315, 11.273], [4.326, 9.26, 6.196], [7.028, 4.199, 5.845], [9.599, 4.932, 9.027], [9.806, 7.878, 11.898], [3.38, 8.829, 8.561], [7.637, 2.713, 6.053], [5.519, 8.85, 10.046], [6.286, 1.697, 12.774], [1.472, 2.885, 6.114], [3.852, 5.427, 11.864], [7.366, 8.984, 11.929], [5.903, 8.302, 11.507], [0.607, 7.782, 6.247], [2.432, 5.762, 12.635], [0.201, 0.11, 6.368], [8.938, 9.178, 11.436], [6.216, 4.053, 11.579], [10.264, 1.755, 14.132], [8.291, 0.161, 14.542], [4.253, 0.795, 14.076], [1.792, 2.91, 7.705], [9.182, 0.542, 6.056], [5.316, 5.338, 11.14], [8.523, 2.247, 9.338], [9.522, 5.233, 7.466], [7.88, 2.025, 10.816], [2.0, 2.216, 10.236], [10.381, 8.952, 8.802], [7.81, 1.194, 6.553], [5.103, 0.162, 6.589], [3.623, 8.076, 7.136], [10.117, 1.941, 9.21], [4.17, 9.015, 15.381], [5.194, 0.178, 8.197], [0.514, 9.245, 5.532], [6.644, 5.122, 7.14], [0.252, 3.848, 5.64], [9.777, 5.136, 5.879], [4.809, 2.115, 13.312], [1.929, 4.509, 13.582], [8.309, 4.967, 5.157], [9.25, 2.329, 19.071], [5.54, 8.368, 22.032], [5.541, 5.649, 21.848], [2.043, 6.903, 23.43], [2.042, 5.65, 21.848], [4.817, 3.431, 14.238], [8.974, 5.803, 19.716], [5.538, 1.648, 23.421], [7.212, 9.582, 20.214], [3.788, 0.355, 23.786], [3.733, 9.54, 20.249], [7.289, 9.485, 22.318], [0.29, 4.24, 22.336], [2.037, 3.123, 22.039], [4.175, 7.501, 16.836], [7.286, 2.795, 23.855], [9.036, 1.648, 23.424], [9.039, 3.126, 22.043], [4.977, 9.473, 17.803], [4.014, 0.383, 16.43], [5.966, 0.678, 15.917], [7.288, 8.049, 23.852], [2.033, 0.399, 21.835], [9.043, 5.654, 21.854], [9.036, 0.401, 21.835], [2.041, 8.37, 22.032], [7.229, 6.572, 18.849], [0.287, 2.794, 23.857], [5.538, 0.397, 21.834], [1.652, 2.201, 19.051], [3.789, 4.238, 22.328], [0.246, 3.49, 18.306], [3.856, 4.464, 20.188], [5.612, 5.548, 19.64], [3.791, 8.051, 23.85], [3.444, 3.214, 18.614], [7.554, 3.089, 18.115], [8.955, 3.53, 15.107], [3.511, 5.575, 16.093], [6.972, 1.089, 18.452], [5.54, 6.901, 23.431], [7.152, 4.097, 16.166], [0.16, 4.572, 20.12], [9.45, 10.012, 17.565], [7.286, 0.353, 23.791], [3.793, 5.606, 23.803], [8.521, 2.106, 16.533], [2.468, 10.328, 17.834], [1.95, 4.649, 18.108], [3.79, 9.486, 22.314], [3.777, 2.594, 16.658], [0.26, 9.557, 14.444], [7.29, 5.606, 23.808], [5.462, 4.046, 18.145], [9.04, 8.372, 22.04], [4.282, 6.808, 18.761], [7.798, 0.124, 16.568], [5.54, 3.122, 22.036], [0.298, 5.607, 23.811], [2.036, 1.648, 23.422], [2.192, 0.394, 15.42], [5.497, 10.372, 19.507], [5.077, 4.34, 15.997], [7.286, 4.286, 20.125], [0.291, 9.488, 22.316], [0.285, 0.353, 23.791], [9.042, 6.905, 23.436], [2.227, 0.336, 19.717], [7.289, 4.24, 22.333], [0.497, 9.863, 20.124], [3.787, 2.795, 23.852], [0.294, 8.051, 23.85], [9.011, 0.229, 19.611], [4.167, 1.476, 19.348], [10.248, 7.071, 19.007], [8.213, 3.414, 13.228], [7.816, 6.599, 16.591], [9.323, 5.514, 15.27], [9.018, 4.67, 17.978], [1.796, 2.336, 14.448], [0.46, 3.454, 16.099], [2.065, 7.653, 16.92], [0.859, 9.527, 16.644], [5.76, 6.368, 16.159], [1.98, 0.615, 12.447], [7.364, 8.702, 15.953], [2.41, 7.083, 13.604], [1.915, 6.527, 19.556], [2.705, 9.374, 13.654], [4.878, 8.838, 12.632], [6.183, 9.774, 14.192], [1.26, 5.78, 15.596]]}, "structure_after_r2SCAN": {"cell_angstrom": [10.5, 10.5, 29.0], "elements": "Si O O Si O O O O O O O O O O Si O O O O Si O Si O Si O O O Si O O Si O Si Si O O O O O Si O O Si Si Si Si Si O O O O O O Si Si O O O Si Si Si Si O O O O O O Si Si O O O O O Hf O O Hf Hf O O O Hf Hf O Hf O Hf O O Hf O O O O O O O O O O Hf Hf O Hf O Hf Hf Hf O O Hf O O O O O O O O Hf O O O O O O Hf O O Hf O Hf Hf O Hf O Hf Hf Hf O O O Eu O O O Eu O O Eu O O Eu O O O O La Eu O Eu La", "tags": "01100000110010110111111101010010011001101110101111100110110000110000011012222112121222122211122222122121112111112111221112112121122211112221212211111111111111111111", "positions_angstrom": [[5.218, 5.362, 7.908], [1.397, 6.1, 11.428], [8.412, 3.86, 9.221], [4.324, 3.213, 6.019], [1.137, 1.319, 5.835], [6.629, 0.207, 6.037], [0.399, 10.289, 7.989], [4.559, 6.758, 7.349], [0.553, 4.294, 9.45], [3.968, 2.369, 11.95], [2.836, 3.386, 5.377], [2.194, 7.564, 6.565], [0.891, 8.166, 9.826], [7.838, 1.337, 8.155], [1.043, 2.792, 9.134], [9.572, 6.224, 9.977], [4.456, 1.588, 6.148], [9.104, 9.313, 9.768], [6.239, 6.662, 11.48], [9.944, 0.217, 13.728], [5.274, 5.334, 9.501], [4.468, 9.769, 9.315], [3.75, 0.167, 10.437], [7.373, 2.844, 12.033], [0.028, 6.51, 5.416], [9.617, 10.446, 12.138], [10.154, 7.907, 7.57], [0.24, 7.012, 10.814], [5.563, 3.87, 5.143], [4.366, 4.037, 7.442], [2.931, 1.33, 11.224], [4.326, 9.26, 6.196], [7.028, 4.199, 5.845], [9.619, 4.926, 9.026], [9.859, 7.858, 11.894], [3.38, 8.829, 8.561], [7.637, 2.713, 6.053], [5.59, 8.786, 9.95], [6.439, 1.656, 12.725], [1.472, 2.885, 6.114], [3.955, 5.414, 11.807], [7.43, 8.965, 11.865], [5.987, 8.25, 11.413], [0.607, 7.782, 6.247], [2.532, 5.729, 12.569], [0.201, 0.11, 6.368], [9.004, 9.159, 11.403], [6.33, 4.019, 11.537], [10.443, 1.756, 14.007], [8.476, 0.172, 14.428], [4.36, 0.828, 13.995], [1.792, 2.91, 7.705], [9.182, 0.542, 6.056], [5.421, 5.3, 11.113], [8.568, 2.234, 9.311], [9.522, 5.233, 7.466], [7.976, 1.976, 10.788], [2.082, 2.215, 10.194], [10.381, 8.952, 8.802], [7.81, 1.194, 6.553], [5.103, 0.162, 6.589], [3.623, 8.076, 7.136], [10.16, 1.934, 9.179], [4.382, 8.977, 15.272], [5.194, 0.178, 8.197], [0.514, 9.245, 5.532], [6.644, 5.122, 7.14], [0.252, 3.848, 5.64], [9.777, 5.136, 5.879], [4.963, 2.113, 13.218], [2.063, 4.455, 13.483], [8.309, 4.967, 5.157], [9.539, 2.246, 18.892], [5.865, 8.271, 21.838], [5.866, 5.552, 21.654], [2.368, 6.806, 23.236], [2.367, 5.553, 21.654], [5.021, 3.446, 14.106], [9.294, 5.711, 19.524], [5.863, 1.551, 23.227], [7.495, 9.474, 20.039], [4.113, 0.258, 23.592], [4.058, 9.462, 20.08], [7.614, 9.389, 22.124], [0.615, 4.144, 22.142], [2.362, 3.026, 21.845], [4.478, 7.426, 16.672], [7.612, 2.698, 23.662], [9.362, 1.551, 23.23], [9.365, 3.029, 21.849], [5.292, 9.407, 17.65], [4.23, 0.319, 16.334], [6.148, 0.679, 15.79], [7.614, 7.953, 23.658], [2.358, 0.302, 21.641], [9.369, 5.557, 21.66], [9.362, 0.304, 21.641], [2.367, 8.273, 21.838], [7.538, 6.47, 18.705], [0.613, 2.698, 23.663], [5.863, 0.3, 21.64], [1.952, 2.097, 18.875], [4.115, 4.141, 22.134], [0.541, 3.388, 18.172], [4.169, 4.375, 20.011], [5.921, 5.45, 19.467], [4.116, 7.954, 23.657], [3.728, 3.13, 18.44], [7.847, 3.022, 17.961], [9.22, 3.456, 14.981], [3.823, 5.502, 15.972], [7.23, 1.043, 18.31], [5.866, 6.805, 23.237], [7.443, 4.044, 16.029], [0.47, 4.489, 19.956], [9.596, 9.846, 17.344], [7.612, 0.256, 23.597], [4.118, 5.51, 23.609], [8.756, 2.024, 16.386], [2.746, 10.169, 17.712], [2.247, 4.551, 17.945], [4.116, 9.389, 22.12], [3.998, 2.524, 16.498], [0.428, 9.548, 14.312], [7.616, 5.51, 23.614], [5.738, 3.96, 17.975], [9.366, 8.276, 21.846], [4.622, 6.721, 18.588], [7.967, 0.085, 16.419], [5.865, 3.025, 21.843], [0.623, 5.51, 23.617], [2.362, 1.551, 23.229], [2.388, 0.286, 15.367], [5.805, 10.297, 19.342], [5.381, 4.298, 15.861], [7.595, 4.198, 19.942], [0.617, 9.391, 22.122], [0.61, 0.256, 23.598], [9.368, 6.808, 23.242], [2.554, 0.252, 19.556], [7.615, 4.143, 22.139], [0.847, 9.732, 19.928], [4.113, 2.699, 23.658], [0.62, 7.954, 23.656], [9.319, 0.113, 19.41], [4.452, 1.378, 19.126], [10.552, 6.954, 18.737], [8.374, 3.401, 13.148], [8.13, 6.595, 16.407], [9.643, 5.426, 15.121], [9.324, 4.568, 17.823], [2.067, 2.257, 14.358], [0.695, 3.344, 16.025], [2.398, 7.514, 16.851], [1.074, 9.347, 16.556], [6.047, 6.304, 15.955], [2.079, 0.68, 12.417], [7.515, 8.683, 15.742], [2.526, 7.02, 13.57], [2.256, 6.442, 19.364], [2.836, 9.32, 13.544], [4.94, 8.778, 12.509], [6.355, 9.763, 14.028], [1.541, 5.642, 15.566]]}, "run_times": ["melt and quench of 2 cells with the learned potential PET-MAD, 64 runs (164 atoms): 1,841 to 7,386 s each on 4 vCPUs (AMD EPYC, Intel Xeon).", "r²SCAN relaxation in VASP, 128 runs (164 atoms): 1,684 to 7,032 s each on 16 vCPUs (AMD EPYC, Intel Xeon).", "HSE06 single point in VASP, 4 runs (164 atoms): 1,469 to 5,395 s each on 16 vCPUs (AMD EPYC, Intel Xeon)."]}